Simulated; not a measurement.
{"material": "amorphous Ta₂O₅", "defect": "Be in place of Ta", "method": "These results are calculated by density functional theory, in the hybrid HSE06 unless a key names another functional. The film is modelled by 6 periodic cells, with no surface, which were chosen from 8 for a low energy and a wide gap. First the learned potential PET-MAD-S 1.6 quenched them from the melt at about 70 K/ps, with springs to keep hot anions from pairing. r²SCAN then aged each by keeping whichever of over 100 local disturbances lowered it, and r²SCAN+rVV10 relaxed it to zero stress. Plain r²SCAN then relaxed its atoms once more. Each site is a random Ta atom of a cell. The film only relaxes about the defect, and isn't melted or annealed with it, so an impurity that was there during growth may be bonded otherwise. Our plane-wave PAW DFT code relaxed each charge at fixed volume and spin, first in r²SCAN (500 eV) from distorted starts and from the neighbouring charges' structures, and then in HSE06 (450 eV) from the best of those, at Γ. Spin–orbit coupling and zero-point motion are left out. Charged cells have Kumagai and Oba's correction, and vertical levels that of Gake et al., both in our own code, with the film's dielectric constants from perturbation theory in r²SCAN, at Γ in one to three of its cells.", "known_error": "In our tests, mostly on vacancies, H and main-group guests in oxides and nitrides, a site's thermodynamic level in HSE06 moved by 0.05 eV in VASP at the same structures (root mean square), by 0.2 in a cell four times as large, and by 0.2 with 60% more starts, which moved a mean of six sites by 0.1. Most hardly moved, and a few by 1 eV or more. Those starts moved HSE06's vertical levels by 0.4 eV, and formation energies in both HSE06 and r²SCAN by 0.2, apart from two sites in Si₃N₄. Where we compared them, HSE06's gaps of such cells lay from about 1.5 eV under measured ones (SiO₂ and AlN) to about 1 over (Nb₂O₅), so whether a level near an edge is in a real film's gap isn't settled.", "check_against_measurements": "In HSE06, eleven vertical levels in amorphous oxides were 0.9 eV from measured absorption, photoemission and detrapping energies (root mean square), which misses our bar of 0.6, though an absorption also has the attraction that these leave out. The error in a change was 1.2 eV, against 2.1 for predicting none. HSE06's thermodynamic levels in two silicate glasses failed against redox potentials in melts: under 80% of pairs were in order, and changes were worse than predicting none. A melt compensates each charge and these cells don't, and the errors follow the defect's charge, by about 1 eV for each unit.", "definitions": "A level is the Fermi level at which two relaxed charges are equal in energy, whatever barrier lies between them. A vertical level keeps the atoms of its first charge, and has no attraction between electron and hole. Each method's edges are its own highest filled and lowest empty levels of the same cell with nothing added. They can be tail states, and they and the film's own traps can lie on the miscoordinated atoms that a fast quench leaves. U is the level at which a charge gains an electron less that at which it loses one. It is given only at sites where every carrier is on or beside the defect, and the spin on the Be changes in both steps with no bond between anions made or broken, so its mean needn't be the difference of the mean levels. A carrier counts as spread if under about half of it lies in a sphere of 15 atoms' volume. So small a cell can't hold a shallow, hydrogen-like state. A state with no unpaired electron is spin-restricted. Each method has its own state of each charge, which is the lowest that it found, except that one with a spread carrier has to be 0.7 eV lower to count, and one with a carrier trapped elsewhere 0.5 eV. Charges that weren't tried can be lower, as the film itself can trap further carriers. A bond is any contact within 0.45 Å of the covalent radii's sum that no third atom bridges at over 80°. Formation energies have the Fermi level at the method's own valence edge, and exchange atoms with hcp Be and bcc Ta. They leave out what the glass itself gained, where undoing the defect shows a gain. If the Be held all the change, its formal valence would be the charge plus 5. An atom's spin or share is that in its Voronoi cell.", "charges_tried": ["−1", "−2", "−3"], "site": "4 of 6", "place_angstrom": [6.26, 4.25, 5.96], "bonds_of_the_Ta_that_was_there_in_r2scan": "O at 1.85, O at 1.87, O at 1.88, O at 1.97, O at 2.03 Å", "the_host_cells_atoms_by_number_of_bonds_in_r2scan": {"O": {"2": 60, "3": 15}, "Ta": {"4": 1, "5": 14, "6": 14, "7": 1}}, "structure_before_relaxing_made_from_the_r2scan_host": {"lattice_angstrom": [[11.385, -0.149, 0.019], [-0.15, 11.592, -0.033], [0.018, -0.032, 11.585]], "positions_angstrom": {"O1": [10.08, 2.67, 7.03], "O2": [6.6, 0.81, 3.03], "O3": [1.36, 6.99, 7.25], "O4": [3.78, 0.42, 7.86], "O5": [0.48, 7.33, 9.8], "O6": [8.26, 4.22, 11.68], "O7": [0.49, 2.14, 9.58], "O8": [6.89, 9.37, 9.47], "O9": [7.6, 3.61, 7.08], "O10": [2.51, 10.36, 0.51], "O11": [4.69, 9.65, 7.81], "O12": [7.02, 8.35, 1.96], "O13": [11.04, 9.82, 5.12], "O14": [7.84, -1.3, 3.63], "O15": [6.18, 9.3, 5.57], "O16": [6.3, 3.47, 1.63], "O17": [4.39, 12.11, 4.33], "O18": [3.3, 6.65, 11.03], "O19": [7.62, 5.57, 5.23], "O20": [2.9, 8.93, 9.8], "O21": [3.16, 3.26, 3.51], "O22": [10.96, 4.2, 2.57], "O23": [5.86, 11.61, 6.14], "O24": [5.0, 9.76, 3.15], "O25": [5.49, 5.91, 6.39], "O26": [0.71, 3.21, 4.6], "O27": [2.99, 5.38, 8.45], "O28": [10.39, 6.23, 0.28], "O29": [1.05, 8.03, 0.74], "O30": [7.23, 1.32, 10.94], "O31": [9.91, 0.61, 10.91], "O32": [1.83, 5.92, 3.08], "O33": [3.13, 7.97, 2.15], "O34": [2.7, 1.44, 5.53], "O35": [10.83, 11.57, 8.2], "O36": [8.93, 3.02, 9.53], "O37": [5.44, 6.15, 1.56], "O38": [9.92, 4.56, 5.12], "O39": [10.57, 9.06, 7.38], "O40": [4.81, 8.71, 12.05], "O41": [4.74, -0.13, -0.85], "O42": [8.76, 2.34, 4.22], "O43": [1.4, 4.73, 10.34], "O44": [5.26, 4.44, 10.68], "O45": [5.44, 7.28, 4.06], "O46": [7.19, 8.03, 7.38], "O47": [10.53, 6.99, 5.65], "O48": [8.61, 5.39, 2.57], "O49": [8.7, 2.24, 1.59], "O50": [7.46, 10.57, 0.38], "O51": [10.63, 3.26, 0.09], "O52": [1.69, 3.47, 1.33], "O53": [5.51, 6.9, 9.08], "O54": [4.97, 2.94, 6.67], "O55": [10.93, 4.89, 8.23], "O56": [8.29, 5.77, 8.56], "O57": [1.56, 8.15, 4.63], "O58": [6.59, 11.63, 8.61], "O59": [1.82, 9.71, 7.11], "O60": [1.99, 11.42, 9.68], "O61": [3.05, 2.33, 10.8], "O62": [9.18, 7.98, 10.01], "O63": [1.12, 0.97, 0.16], "O64": [9.67, 8.7, 1.1], "O65": [7.14, 6.5, 11.04], "O66": [0.72, 9.73, 2.76], "O67": [3.63, 1.03, 1.75], "O68": [6.24, 3.42, 4.28], "O69": [1.26, 0.86, 3.19], "O70": [10.63, 0.6, 5.22], "O71": [8.32, 10.63, 6.8], "O72": [10.82, 6.96, 3.08], "O73": [11.19, 9.85, 10.6], "O74": [8.25, 7.74, 4.51], "O75": [9.77, 11.05, 2.4], "Ta76": [10.14, 10.75, 6.67], "Ta77": [4.39, 1.2, 6.33], "Ta78": [9.17, 4.08, 8.09], "Ta79": [6.02, 10.81, 4.24], "Ta80": [3.07, 0.58, 0.01], "Ta81": [1.41, 4.15, 3.03], "Ta82": [7.3, 2.46, 2.95], "Ta83": [11.18, 10.98, 3.55], "Ta84": [1.27, 3.03, 11.06], "Ta85": [4.24, 5.78, 9.75], "Ta86": [8.92, 2.14, 11.29], "Ta87": [6.42, 4.98, 0.48], "Ta88": [9.8, 4.78, 1.17], "Ta89": [3.02, 1.44, 3.56], "Ta90": [6.43, 11.18, 10.41], "Ta91": [1.08, 5.91, 8.8], "Ta92": [5.16, 7.96, 2.25], "Ta93": [10.33, 2.7, 5.2], "Ta94": [8.29, 9.75, 1.81], "Ta95": [1.19, 7.81, 2.8], "Ta96": [0.49, 8.29, 6.22], "Ta97": [10.72, 8.1, 11.14], "Ta98": [2.96, 10.22, 8.42], "Ta99": [6.54, 9.98, 7.49], "Ta100": [7.51, 7.32, 9.38], "Ta101": [2.94, 8.55, 11.71], "Ta102": [0.22, 0.26, 10.04], "Ta103": [6.63, 7.31, 5.51], "Ta104": [9.4, 6.22, 4.26], "Be105": [6.26, 4.25, 5.96]}}, "gap_in_hse06_ev": 5.05, "gap_in_r2scan_ev": 3.94, "levels": [{"charges": "−1/−2", "above_valence_edge_in_hse06_ev": 1.89, "below_conduction_edge_in_hse06_ev": 3.16, "above_valence_edge_in_r2scan_ev": 1.02, "notes_on_hse06": ["Here the spin changes on the atoms beside the Be, and hardly on the Be itself."]}, {"charges": "−2/−3", "above_valence_edge_in_hse06_ev": 1.6, "below_conduction_edge_in_hse06_ev": 3.45, "above_valence_edge_in_r2scan_ev": 0.88, "notes_on_hse06": ["Here the spin changes on the atoms beside the Be, and hardly on the Be itself."]}, {"charges": "−1/−3", "above_valence_edge_in_hse06_ev": 1.75, "below_conduction_edge_in_hse06_ev": 3.3, "above_valence_edge_in_r2scan_ev": 0.95}], "vertical_levels": [{"from_charge": "−2", "to_charge": "−3", "above_valence_edge_in_hse06_ev": 3.4, "below_conduction_edge_in_hse06_ev": 1.65}, {"from_charge": "−3", "to_charge": "−2", "above_valence_edge_in_hse06_ev": 0.35, "below_conduction_edge_in_hse06_ev": 4.71}], "states_in_hse06": [{"charge": "−1", "unpaired_electrons": 0, "carriers": "on or beside the defect", "lowest_of_the_charges_tried_at_fermi_levels": "below 1.75 eV", "formation_energy_in_r2scan_ev": 7.9, "correction_included_in_hse06_ev": 0.32, "bonds_of_the_added_Be": "O at 1.59, O at 1.61, O at 1.63, O at 1.72 Å", "new_bonds_between_anions": ["O9–O19 at 1.46 Å"], "other_minima": [{"uncorrected_energy_over_this_in_hse06_ev": -0.36, "unpaired_electrons": 0, "carriers": "some trapped elsewhere in the film"}, {"uncorrected_energy_over_this_in_hse06_ev": 0.1, "unpaired_electrons": 0}, {"uncorrected_energy_over_this_in_hse06_ev": 0.54, "unpaired_electrons": 2}], "unpaired_electrons_tried_in_either_method": [0, 2], "starts": {"HSE06": 4, "r²SCAN": 29}, "largest_force_ev_per_angstrom": 0.029, "relaxed_positions_of_atoms_that_moved_over_0.15_angstrom": {"O1": [10.28, 2.83, 6.86], "O2": [6.77, 1.02, 3.22], "O3": [1.44, 7.03, 7.41], "O6": [8.03, 4.31, 11.45], "O9": [7.86, 3.89, 6.54], "O13": [10.92, 9.61, 5.14], "O17": [4.39, 12.29, 4.39], "O18": [3.29, 6.71, 10.76], "O19": [8.81, 4.89, 6.09], "O21": [3.08, 3.4, 3.36], "O22": [11.25, 4.68, 1.96], "O24": [5.06, 9.92, 3.06], "O25": [6.05, 5.67, 6.05], "O26": [0.89, 2.44, 4.09], "O27": [2.94, 5.21, 8.4], "O28": [9.94, 6.3, 0.26], "O34": [2.92, 1.93, 5.67], "O36": [8.76, 2.97, 9.28], "O38": [11.0, 4.31, 4.45], "O39": [10.59, 8.9, 7.42], "O42": [9.03, 2.41, 4.16], "O44": [5.09, 4.38, 10.67], "O47": [10.68, 6.73, 5.76], "O48": [8.73, 4.91, 2.79], "O49": [8.74, 2.56, 1.43], "O51": [10.5, 3.36, -0.17], "O52": [1.46, 3.16, 1.42], "O53": [5.49, 6.75, 8.76], "O54": [5.42, 2.97, 6.72], "O65": [6.86, 6.57, 10.92], "O66": [0.54, 9.45, 2.71], "O67": [3.49, 1.07, 1.87], "O68": [6.53, 3.58, 4.4], "O69": [1.65, 0.16, 3.6], "O70": [10.71, 0.43, 5.32], "O74": [8.19, 7.04, 4.57], "Ta76": [10.15, 10.6, 6.75], "Ta77": [4.6, 1.39, 6.38], "Ta78": [9.2, 4.23, 7.99], "Ta80": [3.02, 0.58, 0.16], "Ta81": [1.26, 4.1, 3.04], "Ta82": [7.38, 2.76, 3.05], "Ta83": [11.24, 10.74, 3.61], "Ta85": [4.25, 5.72, 9.59], "Ta86": [8.8, 2.21, 11.1], "Ta87": [6.27, 4.96, 0.41], "Ta88": [9.67, 4.67, 1.06], "Ta89": [2.91, 1.59, 3.77], "Ta93": [10.57, 2.42, 5.12], "Ta95": [1.35, 7.67, 2.79], "Ta97": [10.58, 8.03, 11.15], "Ta104": [9.76, 5.91, 4.26], "Be105": [6.28, 4.08, 5.89]}}, {"charge": "−2", "unpaired_electrons": 1, "carriers": "on or beside the defect", "formation_energy_in_r2scan_ev": 8.92, "correction_included_in_hse06_ev": 0.72, "bonds_of_the_added_Be": "O at 1.59, O at 1.62, O at 1.63, O at 1.68 Å", "atoms_with_most_spin": [{"atom": "O9", "spin": 0.83, "from_the_added_atom_angstrom": 1.7, "bonds": "Be at 1.68, Ta at 1.98 Å"}], "unpaired_electrons_tried_in_either_method": [1], "starts": {"HSE06": 3, "r²SCAN": 21}, "largest_force_ev_per_angstrom": 0.032, "relaxed_positions_of_atoms_that_moved_over_0.15_angstrom": {"O1": [9.8, 3.11, 6.65], "O2": [6.25, 1.07, 3.46], "O3": [1.24, 6.7, 6.88], "O5": [0.67, 7.41, 9.57], "O6": [8.39, 4.26, 11.82], "O9": [7.54, 3.98, 6.9], "O12": [7.03, 8.3, 2.13], "O13": [11.77, 10.01, 5.32], "O14": [7.64, -1.04, 3.4], "O17": [4.04, 11.74, 4.5], "O19": [7.93, 7.02, 4.78], "O20": [3.04, 8.95, 9.86], "O21": [2.89, 2.99, 3.29], "O22": [10.79, 3.96, 2.71], "O25": [5.82, 5.57, 6.25], "O26": [0.62, 3.35, 4.69], "O27": [3.03, 5.53, 8.38], "O28": [10.49, 6.09, -0.21], "O32": [1.86, 5.82, 3.37], "O33": [3.09, 7.79, 2.09], "O34": [2.72, 1.69, 5.57], "O35": [10.97, 11.26, 8.14], "O38": [9.79, 5.3, 4.85], "O39": [10.57, 8.55, 6.87], "O42": [8.91, 2.45, 4.02], "O43": [1.43, 4.59, 10.05], "O44": [5.39, 4.5, 10.74], "O45": [5.2, 7.29, 4.14], "O46": [6.98, 7.99, 7.42], "O47": [11.28, 7.34, 4.49], "O48": [8.65, 5.78, 2.28], "O49": [8.45, 2.03, 1.55], "O52": [1.51, 3.95, 1.16], "O54": [5.15, 2.84, 6.54], "O57": [2.2, 8.23, 4.51], "O59": [1.94, 9.45, 7.26], "O61": [3.04, 2.33, 10.99], "O62": [9.28, 7.96, 9.75], "O64": [9.55, 8.56, 0.79], "O66": [0.63, 9.47, 2.76], "O67": [3.43, 0.83, 1.89], "O68": [6.57, 3.67, 4.46], "O69": [0.98, 0.61, 3.43], "O70": [9.96, -0.26, 5.05], "O71": [8.41, 10.33, 7.07], "O72": [10.97, 6.49, 2.28], "O74": [9.48, 8.8, 3.43], "O75": [9.77, 11.02, 2.1], "Ta76": [10.24, 10.37, 6.65], "Ta82": [7.18, 2.6, 3.13], "Ta83": [10.88, 10.66, 3.56], "Ta87": [6.54, 5.07, 0.53], "Ta88": [10.03, 4.96, 1.14], "Ta89": [2.74, 1.18, 3.71], "Ta91": [1.09, 5.92, 8.62], "Ta93": [10.17, 3.51, 4.84], "Ta96": [0.98, 8.31, 5.91], "Ta97": [10.76, 8.04, 11.0], "Ta103": [6.34, 7.21, 5.64], "Ta104": [9.53, 6.9, 3.66], "Be105": [6.14, 4.01, 5.96]}}, {"charge": "−3", "unpaired_electrons": 0, "lowest_of_the_charges_tried_at_fermi_levels": "above 1.75 eV", "formation_energy_in_r2scan_ev": 9.8, "correction_included_in_hse06_ev": 1.27, "bonds_of_the_added_Be": "O at 1.60, O at 1.62, O at 1.65, O at 1.67 Å", "unpaired_electrons_tried_in_either_method": [0], "starts": {"HSE06": 2, "r²SCAN": 12}, "largest_force_ev_per_angstrom": 0.013, "relaxed_positions_of_atoms_that_moved_over_0.15_angstrom": {"O1": [10.02, 3.12, 6.68], "O2": [6.33, 1.09, 3.5], "O3": [1.3, 6.74, 6.89], "O5": [0.64, 7.42, 9.57], "O6": [8.39, 4.28, 11.82], "O9": [7.5, 3.77, 7.05], "O12": [7.05, 8.3, 2.14], "O13": [11.78, 10.02, 5.32], "O14": [7.67, -1.05, 3.41], "O16": [6.36, 3.61, 1.76], "O17": [4.08, 11.77, 4.48], "O19": [7.96, 7.02, 4.8], "O20": [3.05, 8.95, 9.85], "O21": [2.95, 3.0, 3.31], "O22": [10.86, 3.99, 2.68], "O25": [5.86, 5.58, 6.24], "O26": [0.7, 3.35, 4.65], "O28": [10.49, 6.1, -0.2], "O32": [1.89, 5.83, 3.32], "O33": [3.12, 7.82, 2.09], "O34": [2.69, 1.64, 5.58], "O35": [10.97, 11.25, 8.15], "O38": [9.84, 5.31, 4.87], "O39": [10.59, 8.55, 6.86], "O42": [8.99, 2.46, 4.05], "O43": [1.39, 4.61, 10.07], "O45": [5.21, 7.31, 4.14], "O46": [6.98, 8.0, 7.42], "O47": [11.32, 7.34, 4.49], "O48": [8.66, 5.77, 2.32], "O49": [8.49, 2.09, 1.56], "O52": [1.59, 3.89, 1.15], "O54": [5.12, 2.85, 6.52], "O55": [10.79, 5.01, 8.23], "O57": [2.23, 8.25, 4.5], "O59": [1.95, 9.49, 7.25], "O62": [9.26, 8.02, 9.78], "O64": [9.57, 8.55, 0.81], "O66": [0.65, 9.49, 2.76], "O67": [3.43, 0.85, 1.88], "O68": [6.66, 3.69, 4.52], "O69": [1.0, 0.62, 3.42], "O70": [9.98, -0.25, 5.05], "O71": [8.43, 10.33, 7.07], "O72": [10.98, 6.51, 2.28], "O74": [9.51, 8.8, 3.45], "O75": [9.79, 11.02, 2.1], "Ta76": [10.25, 10.36, 6.65], "Ta78": [8.96, 4.1, 8.05], "Ta82": [7.25, 2.63, 3.17], "Ta83": [10.9, 10.67, 3.56], "Ta87": [6.53, 5.06, 0.54], "Ta88": [10.03, 4.96, 1.15], "Ta89": [2.76, 1.2, 3.71], "Ta91": [1.02, 5.91, 8.61], "Ta93": [10.25, 3.51, 4.9], "Ta96": [1.01, 8.32, 5.9], "Ta97": [10.74, 8.04, 10.98], "Ta103": [6.36, 7.21, 5.65], "Ta104": [9.56, 6.89, 3.69], "Be105": [6.26, 3.99, 6.07]}}]}